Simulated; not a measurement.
{"formula": "CsAgSnBr6", "space_group": "P312", "property": "band gap", "method": {"name": "HSE06, without phonons or spin–orbit coupling, but for the values that name the coupling", "program": "dft", "known_error": "In our tests on 80 compounds of Cu or Ag, HSE06 missed the measured gap by 0.35 eV on average, and was usually too narrow."}, "notes": ["HSE06's band edges were sought on its k-mesh, at points where the ground state's bands lie at or near their edges, and where its own levels pointed to a narrower gap. So a place that symmetry doesn't fix is usually taken from those bands, and is only rough.", "The change that spin–orbit coupling makes to the gap is from HSE06 made self-consistent with it.", "Coordinates of k are in the reciprocal axes of the conventional cell."], "values": {"band_gap_eV": 2.35, "gap_type": "indirect, but nearly direct", "valence_top_at": "near k = (0.33, 0.33, 0.27)", "conduction_bottom_at": "Γ", "least_direct_gap_eV": 2.37, "least_direct_gap_at": "Γ", "band_gap_with_spin_orbit_eV": 2.3, "least_direct_gap_with_spin_orbit_eV": 2.32}, "structure": {"cell": {"a": 7.066, "c": 8.021}, "sites": [["Cs", "1a", 0, 0, 0], ["Ag", "1d", "1/3", "2/3", 0.5], ["Sn", "1f", "2/3", "1/3", 0.5], ["Br", "6l", 0.3722, 0.0236, 0.6905]], "relaxed_in": "r²SCAN+rVV10", "starting_structure": "a calculated one from the Alexandria database"}, "ground_state": {"method": "r²SCAN+rVV10", "program": "dft", "energy_above_hull_meV_per_atom": 84, "band_gap_eV": 1.5, "band_gap_with_spin_orbit_eV": 1.47, "magnetic_order": "none"}, "run_times": {"this_property": ["HSE06 single point with band energies, 2 runs (9 atoms): 6 s (12 k-points, bands at 1 k-point) and 43 s (48 k-points, bands at 5 k-points) on 16 vCPUs.", "HSE06+SOC single point with band energies (9 atoms, 12 k-points, bands at 1 k-point): 86 s on 16 vCPUs (Intel Xeon).", "Together these used 36 vCPU-minutes."]}}